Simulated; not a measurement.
{"formula": "AgGaTe2", "space_group": "I-42d", "property": "the electronic and static permittivities, Born charges and optical vibrations at Γ", "method": {"name": "the dielectric response, starting from the crystal as relaxed in LDA", "program": "our DFT code", "as_run": ["Our DFT code calculated the response to a field and the vibrations at Γ by perturbation theory in LDA, for the relaxed crystal. The k-mesh may be coarse for the vibrations. It wasn't refined further, since a small error in their forces would change the static permittivity by under 4%."], "in_general": "Perturbation theory gives the electronic permittivity and, except in most magnets, the Born charges. Where it can't take the ground state's functional, another stands in. Harmonic vibrations give the ions' part. Against measurements, r²SCAN's electronic permittivity was typically 5% off (HSE06's 2%), at worst 31% high or 66% low, and the top frequency 3%. Across 120 crystals, r²SCAN's static permittivity was typically 4% off below 20, and 21% above. Our DFT code gives the electrons' response and force constants. A repeat uses VASP. Our own scripts take slopes where runs give only forces or Berry phases, impose symmetry and sum rules, find the modes, and apply Gonze and Lee's formulas.", "caveats": ["In our tests r²SCAN's ε∞ was 7% above measurement in GaAs, but 29% in Cu₂O, whose band edge has d states."]}, "notes": ["Our DFT code calculated the response to a field and the vibrations at Γ by perturbation theory in LDA, for the relaxed crystal. The k-mesh may be coarse for the vibrations. It wasn't refined further, since a small error in their forces would change the static permittivity by under 4%."], "caution": "Some of these results are doubtful; see the notes after them.", "values": {"electronic_permittivity": null, "static_permittivity": null, "refractive_index": null, "birefringence": null, "lowest_optical_vibration_at_Γ_in_cm⁻¹": null, "highest_vibration_at_Γ_without_the_longitudinal_shift_in_cm⁻¹": null, "highest_vibration_at_Γ_with_the_longitudinal_shift_in_cm⁻¹": null}, "structure": {"cell": {"a": 6.193, "c": 12.027}, "sites": [["Ag", "4a", 0, 0, 0], ["Ga", "4b", 0, 0, 0.5], ["Te", "8d", 0.2623, 0.25, 0.125]], "relaxed_in": "LDA", "starting_structure": "a measured one from the Crystallography Open Database"}, "notes_on_the_results": {"notes": ["This tool's values are printed only as calculated, and are too unsure to count as results. In LDA the least direct gap is only 0.26 eV, which is under the limit that we set for relying on the response to a field. The response to a field didn't converge with the k-points. Our DFT code puts the error of ε∞ at 11.", "Electronic permittivity ε∞, with the ions held: 13.03 in the plane of a and b and 13.84 along c, with a mean of 13.30. Well below the gap and above the vibrations, the mean gives a refractive index of 3.647, and the birefringence is 0.111, with the higher index for a field along c. In LDA, whose gaps are usually too narrow, the least direct gap is only 0.26 eV, so the index and the figures that follow from it may be too large. In our tests r²SCAN's ε∞ was 7% above measurement in GaAs, but 29% in Cu₂O, whose band edge has d states.", "Born charges in e, as means over directions: Ag +1.00, Ga +2.57, Te −1.78 (principal values −2.59, −1.49 and −1.26).", "Static permittivity, with the ions free and the cell held: 14.8 in the plane of a and b and 16.1 along c, with a mean of 15.2. Of the 1.92 that the ions add to the mean, 0.62 comes from the vibration at 205 cm⁻¹ (kinetic energy 73% Ga and 26% Te), 0.51 from that at 200 cm⁻¹ (57% Ga and 43% Te) and 0.32 from that at 198 cm⁻¹ (60% Ga and 39% Te). The lowest vibration that adds 0.1 or more is at 149 cm⁻¹ (58% Te and 39% Ag), and adds 0.21. The polar vibrations' mean frequency, weighted by what each adds and taken over inverse squares, is 183 cm⁻¹. That leaves out those under 126 cm⁻¹, which together add only 0.05.", "Optical vibrations at Γ, without the longitudinal shift, in cm⁻¹: 34* (×2), 56*, 61, 66* (×2), 126* (×2), 133, 133, 138, 142, 149*, 153* (×2), 198* (×2), 200*, 205* (×2), 206. Those marked * are infrared-active. The lowest one's kinetic energy is 50% Ag and 45% Te, and the highest one's 74% Ga and 26% Te. With the field that a long polar wave brings, the highest frequency in any direction is 215 cm⁻¹."], "on_the_method": {"caveats": ["This tool's values are printed only as calculated, and are too unsure to count as results.", "In LDA, whose gaps are usually too narrow, the least direct gap is only 0.26 eV, so the index and the figures that follow from it may be too large."]}}, "run_times": {"this_calculation": ["Our DFT code, LDA DFPT Γ-point phonons, permittivity and Born charges with their ground state (8 atoms, 200 k-points, 800-point k-mesh for the field's response in a reduced basis): 6.0 min on 16 vCPUs (Intel Xeon).", "Our DFT code, LDA DFPT permittivity and Born charges with their ground state (8 atoms, 800 k-points, 1,920-point k-mesh for the field's response in a reduced basis): 3.3 min on 32 vCPUs (AMD EPYC).", "Together these used 3.3 vCPU-hours."]}}